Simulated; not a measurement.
{"reaction": "ZrHCl3 → ZrHCl2 + Cl", "what": "Loss of Cl from trichlorohydridozirconium as a radical, in the gas", "about": "Each species is calculated as one uncharged molecule in vacuum, in its lowest form found, whatever its form in a real solid, liquid or vapour. Molecules are chosen to fill series, and some have never been made.", "series": ["Loss of Cl from MHCl3 as a radical, in the gas", "Loss of X from ZrHX3 as a radical, in the gas", "Loss of Cl from ZrCl3Z as a radical, in the gas"], "method": {"program": "The DFT code, in Gaussian basis sets, with all electrons and scalar relativity (X2C).", "structures": "Shapes, conformers and spins were searched with the learned potential OrbMol-v2. The lowest few of each spin were then relaxed in PBE0-D3(BJ), which also gave the harmonic vibrations. That used x2c-TZVPPall on C and H, and the energies' basis on other atoms.", "energies": "Single points on those structures, each with a search for lower electronic states, in x2c-TZVPPall (quadruple zeta from K on) with added diffuse functions, and with no counterpoise correction. Open shells are unrestricted, and so is a singlet where that lowers it. Each species has the spin that is lowest in ωB97M-V, which is the main method. ωB97M(2) is a double hybrid. Its second-order term can fail badly for a partly filled d shell, above all in the first row.", "CCSD(T)": "On restricted Hartree–Fock orbitals, in x2c-TZVPPall, plus MP2's change on going to x2c-QZVPPall with added diffuse functions. Hf to Hg instead have cc-pwCVTZ-PP and cc-pwCVQZ-PP, with core potentials. The valence is correlated, with any shells just under it, and the rest is frozen. It isn't extrapolated to a complete basis.", "thermal_terms": "An ideal gas at 1 bar, of rigid rotors with PBE0-D3(BJ)'s unscaled harmonic vibrations. The entropy of modes under about 100 cm⁻¹ is damped by Grimme's formula. Only one conformer counts, so entropies and free energies of floppy molecules are rough. All the methods share these terms, and the spin–orbit shift.", "charges_and_bond_orders": "Intrinsic charges and spin populations come from the DFT code's own form of intrinsic atomic orbitals, and bond orders are Wiberg–Mayer indices in similar orbitals.", "spin_orbit_coupling": "Its shift is that of self-consistent two-component PBE0, in a triple-zeta basis with spin–orbit core potentials on heavy atoms. A light degenerate radical has its first-order lowering instead, and a free F, Cl or Br atom has its hydride's shift plus that lowering (an atom's from the DFT code's built-in PBE atom)."}, "check_against_measurements": "This reaction counts as unchecked, as the check had too few cases like it. On 30 measured transition metals' bond enthalpies (nearly all to F, Cl or methyl, and none of them to Zr or Hf), ωB97M-V is off by a mean of 18 kJ/mol (4.8%), and passes the marks that were set beforehand.", "check_of_the_search": "Of 139 random reactions that were searched again, with 2.5 times the effort and other random starts, 0 of 263 species and 2 of 32 saddles came out over 4 kJ/mol lower. The largest fall in a barrier was 41 kJ/mol (13%). The reaction enthalpies moved by a mean of 0.1 kJ/mol (0.04%). That leaves out 1 whose repeat hadn't ended.", "products_less_reactants": {"enthalpy_at_298_K_kJ_per_mol": {"ωB97M-V": 494.4, "PBE0-D3(BJ)": 493.1, "r²SCAN-D4": 501.0, "ωB97M(2)": 494.0, "CCSD(T)": 492.1}, "agreement": "The 5 values agree on its sign. They span 9 kJ/mol, or 2% of ωB97M-V's.", "its_parts_kJ_per_mol": {"ωB97M-V electronic energy": 501.7, "spin–orbit shift": -3.8, "PBE0-D3(BJ) zero-point energy": -6.6, "heating to 298 K": 3.1}, "PBE0-D3(BJ)_entropy_at_298_K_J_per_mol_K": 144, "ωB97M-V_Gibbs_energy_at_1_bar_kJ_per_mol": {"298 K": 451, "500 K": 422, "700 K": 393}, "D3(BJ)_dispersion's_part_of_PBE0's_value_kJ_per_mol": 6.4}, "the_broken_bond_in_PBE0-D3(BJ)": {"ligand": "Cl", "distances_Å": {"Zr–Cl": 2.316}, "bond_order": 1.07, "relaxed_force_constant_N_per_m": 245, "ligand's_intrinsic_charge_e": -0.32, "ligand's_Bader_charge_e": -0.6, "electronic_energy_to_part_the_unrelaxed_fragments_kJ_per_mol": 514, "their_relaxation_afterwards_kJ_per_mol": {"the rest": -15, "the ligand": 0}}, "ceilings_on_the_rate": {"method": "A rough ceiling, as no path was searched: the equilibrium constant, times the rate at which the two products would rejoin if every collision of hard spheres 5 Å across did so, and at most kT/h. A barrier to rejoining, a change of spin or the need to line up makes the real rate lower, perhaps by powers of ten. It's the forward rate alone, in the high-pressure limit, so a small molecule at a reactor's pressure can be far slower, and a surface far faster. The rates aren't checked against measurements, and an error of 10 kJ/mol changes one 8-fold at 300 °C. The methods share their entropies, whose error can be tenfold too, and isn't in the spread.", "200 °C": {"log10_of_the_rate_per_s": {"ωB97M-V": -37.2, "PBE0-D3(BJ)": -37.0, "r²SCAN-D4": -37.9, "ωB97M(2)": -37.1, "CCSD(T)": -36.9}, "spread_across_methods_in_powers_of_ten": 1.0, "in_ωB97M-V": {"set_by": "the products' parting", "ΔH_kJ_per_mol": 495, "log10_of_the_prefactor_of_exp(−ΔH/RT)_per_s": 17.4}}, "300 °C": {"log10_of_the_rate_per_s": {"ωB97M-V": -27.7, "PBE0-D3(BJ)": -27.6, "r²SCAN-D4": -28.3, "ωB97M(2)": -27.6, "CCSD(T)": -27.5}, "spread_across_methods_in_powers_of_ten": 0.8, "in_ωB97M-V": {"set_by": "the products' parting", "ΔH_kJ_per_mol": 495, "log10_of_the_prefactor_of_exp(−ΔH/RT)_per_s": 17.4}}, "400 °C": {"log10_of_the_rate_per_s": {"ωB97M-V": -21.0, "PBE0-D3(BJ)": -20.9, "r²SCAN-D4": -21.5, "ωB97M(2)": -21.0, "CCSD(T)": -20.8}, "spread_across_methods_in_powers_of_ten": 0.7, "in_ωB97M-V": {"set_by": "the products' parting", "ΔH_kJ_per_mol": 495, "log10_of_the_prefactor_of_exp(−ΔH/RT)_per_s": 17.4}}}, "species": [{"species": "ZrHCl3", "name": "trichlorohydridozirconium", "formula": "HCl3Zr", "spin": "singlet", "starts_relaxed": {"by the learned potential": 16, "by DFT, until clearly higher": 3}, "in_PBE0-D3(BJ)": {"bonds_to_the_centre": [{"ligand": "H", "count": 1, "distances_Å": {"Zr–H": 1.824}, "bond_order": 0.87, "relaxed_force_constant_N_per_m": 175, "ligand's_intrinsic_charge_e": -0.27}, {"ligand": "Cl", "count": 3, "distances_Å": {"Zr–Cl": 2.316}, "bond_order": 1.07, "relaxed_force_constant_N_per_m": 245, "ligand's_intrinsic_charge_e": -0.32}], "angles_degrees": {"Cl–Zr–Cl": [113, 114], "Cl–Zr–H": [105]}, "centre's_charge_e": {"intrinsic": 1.24, "Bader": 2.3}, "dipole_moment_D": 0.15, "highest_filled_level_eV": -9.16, "orbital_gap_eV": 6.48, "zero_point_energy_kJ_per_mol": 25.2, "entropy_at_298_K_J_per_mol_K": 346, "strongest_harmonic_infrared_bands_[cm⁻¹,km/mol]": [[384, 12], [397, 59], [504, 295], [1745, 245]], "atoms_Å": "Zr 0.000 0.000 0.000; H 0.435 -1.769 0.099; Cl 0.145 0.534 -2.249; Cl 1.575 1.089 1.302; Cl -2.151 0.147 0.848"}}, {"species": "ZrHCl2", "name": "dichlorohydridozirconium", "formula": "HCl2Zr", "spin": "doublet", "⟨S²⟩_in_ωB97M-V": 0.751, "starts_relaxed": {"by the learned potential": 16, "by DFT, until clearly higher": 5}, "in_PBE0-D3(BJ)": {"bonds_to_the_centre": [{"ligand": "H", "count": 1, "distances_Å": {"Zr–H": 1.855}, "bond_order": 0.83, "relaxed_force_constant_N_per_m": 160, "ligand's_intrinsic_charge_e": -0.34}, {"ligand": "Cl", "count": 2, "distances_Å": {"Zr–Cl": 2.331}, "bond_order": 1.03, "relaxed_force_constant_N_per_m": 230, "ligand's_intrinsic_charge_e": -0.37}], "angles_degrees": {"Cl–Zr–Cl": [126], "Cl–Zr–H": [117]}, "centre's_charge_e": {"intrinsic": 1.07, "Bader": 1.86}, "centre's_intrinsic_spin_population": 1.05, "dipole_moment_D": 0.21, "highest_filled_level_eV": -6.09, "orbital_gap_eV": 3.28, "zero_point_energy_kJ_per_mol": 18.6, "entropy_at_298_K_J_per_mol_K": 325, "strongest_harmonic_infrared_bands_[cm⁻¹,km/mol]": [[380, 59], [535, 158], [1667, 350]], "atoms_Å": "Zr 0.000 0.000 0.000; H -0.399 0.771 -1.639; Cl -1.698 -0.018 1.597; Cl 2.152 -0.856 0.266"}}, {"species": "Cl", "name": "chlorine atom", "formula": "Cl", "smiles": "[Cl]", "spin": "doublet", "⟨S²⟩_in_ωB97M-V": 0.752}], "run_times": ["search over shapes, conformers and spins, with the learned potential OrbMol-v2, 2 runs (4 to 5 atoms): 15 to 21 s each on 4 vCPUs (AMD EPYC).", "PBE0-D3(BJ) relaxations and vibrations, in the DFT code, 3 runs (1 to 5 atoms): 5 to 403 s each on 4 vCPUs (AMD EPYC, Intel Xeon).", "single points in four functionals, with PBE0's charges and bond orders, in the DFT code, 3 runs (1 to 5 atoms): 7 to 139 s each on 4 vCPUs (AMD EPYC, Intel Xeon).", "PBE0 single points without and with spin–orbit coupling, in the DFT code, 3 runs (2 to 5 atoms): 3 to 56 s each on 4 vCPUs (AMD EPYC).", "CCSD(T) in a triple-zeta basis, and MP2 in a quadruple-zeta one, in the DFT code, 2 runs (4 to 5 atoms): 27 to 85 s each on 8 vCPUs (AMD EPYC).", "CCSD(T) in a triple-zeta basis, and MP2 in a quadruple-zeta one, in the DFT code (1 atoms): 4 s on 4 vCPUs (AMD EPYC).", "PBE0-D3(BJ) single points of the two unrelaxed fragments, in the DFT code (4 atoms): 16 s on 4 vCPUs (AMD EPYC)."]}